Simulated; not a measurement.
{"formula": "Pr2O2Te", "space_group": "I4/mmm", "property": "Seebeck coefficient against doping and temperature", "of": {"carriers": "holes"}, "method": {"name": "Boltzmann equation at a constant relaxation time, on r²SCAN's bands with spin–orbit coupling", "program": "VASP 6.6.1 and BoltzTraP2 26.3.1", "known_error": "In our only tests with gaps over 1 eV in r²SCAN, on three oxides and TiCoSb, whose gaps reach 2.2 eV, it fell short of all 14 measured coefficients, typically by a third."}, "notes": ["The bands are VASP's, with its own PAW files, since our DFT code can't give spin–orbit coupling with the PAW files that we made to hold 4f in the core. So their gap without the coupling can differ from the ground state's.", "BoltzTraP2 interpolated the bands from 365 k-points that symmetry leaves distinct, and misses further points near the edges by about 1 meV.", "Each mass is that of one parabolic band with as many holes and the same conductivity or Seebeck coefficient.", "The values without an axis are for grains of all orientations side by side.", "While one sign of carrier conducts, the coefficient depends on how the relaxation time changes with energy, and not on its length. The second set of values has scattering in proportion to the density of states, which in doped crystals missed measurements by more, nearly always falling short, and sometimes had the wrong sign.", "The highest power factor is sought among the dopings of 10¹⁷ to 10²¹ per cm³ that give the coefficient the carriers' own sign, and leave the Fermi level within 0.5 eV of the gap.", "Doping only moves the Fermi level in the static crystal's bands, which is crude at 10²¹ per cm³. Phonon drag and polarons are left out, and whether the crystal can be so doped or so heated isn't calculated.", "The remaining notes are on the crystal's structure and ground state.", "Pr is calculated as trivalent, with its 4f electrons held in the core, so their moment and levels are left out. Its PAW file is pslibrary's, regenerated with an added f projector that was set by agreement with VASP.", "Pr's filled 4f level can really lie above the anions' bands, and narrow the gap greatly.", "The gap in r²SCAN is usually too narrow, unless a real 4f level lies inside it.", "With spin–orbit coupling a gap in r²SCAN is usually too narrow, so it needn't be nearer the real one than the gap without.", "The ground state's values with spin–orbit coupling are our DFT code's without it, plus the changes that VASP finds in r²SCAN, since our DFT code can't add it with our PAW files that hold 4f electrons in the core."], "caution": "The crystal's structure or ground state is in some doubt; see the notes after the results.", "structure": {"cell": {"a": 4.097, "c": 13.063}, "sites": [["Pr", "4e", 0, 0, 0.3406], ["O", "4d", 0, 0.5, 0.25], ["Te", "2a", 0, 0, 0]], "relaxed_in": "r²SCAN", "starting_structure": "a measured one from the Crystallography Open Database"}, "values": {"net_doping_per_cm3": [1e+18, 1e+19, 1e+20, 1e+21], "seebeck_coefficient_microvolt_per_K": {"300 K": [575, 386, 233, 92], "600 K": [717, 520, 326, 143], "900 K": [762, 564, 366, 172]}, "seebeck_coefficient_with_scattering_by_density_of_states_microvolt_per_K": {"300 K": [408, 218, 74, 70], "600 K": [582, 386, 209, 115], "900 K": [685, 488, 299, 155]}, "seebeck_coefficient_by_axis_microvolt_per_K": {"a": {"300 K": [574, 385, 233, 94], "600 K": [719, 521, 328, 145], "900 K": [764, 566, 368, 174]}, "c": {"300 K": [586, 395, 230, 69], "600 K": [691, 493, 297, 102], "900 K": [720, 522, 323, 121]}}, "conductivity_over_relaxation_time_1e18_per_ohm_m_s": {"300 K": [0.051, 0.5, 4.8, 45], "600 K": [0.045, 0.45, 4.5, 42], "900 K": [0.042, 0.42, 4.2, 40]}, "conductivity_over_relaxation_time_by_axis_1e18_per_ohm_m_s": {"a": {"300 K": [0.071, 0.71, 6.8, 63], "600 K": [0.064, 0.64, 6.3, 60], "900 K": [0.06, 0.6, 6.0, 57]}, "c": {"300 K": [0.0098, 0.098, 0.99, 8.2], "600 K": [0.0082, 0.081, 0.8, 6.5], "900 K": [0.0064, 0.064, 0.63, 5.2]}}, "fermi_level_below_the_valence_band_top_eV": {"300 K": [-0.08, -0.02, 0.05, 0.16], "600 K": [-0.26, -0.14, -0.02, 0.14], "900 K": [-0.46, -0.28, -0.1, 0.11]}, "conductivity_mass_in_electron_masses": {"300 K": [0.56, 0.56, 0.58, 0.63], "600 K": [0.62, 0.62, 0.63, 0.67], "900 K": [0.67, 0.67, 0.67, 0.71]}, "seebeck_mass_in_electron_masses": {"300 K": [1.9, 2.0, 2.7, 3.3], "600 K": [2.8, 2.8, 2.9, 2.8], "900 K": [2.7, 2.7, 2.7, 2.5]}, "highest_power_factor_over_relaxation_time_1e10_W_per_m_K2_s": {"300 K": 43, "600 K": 87, "900 K": 120}, "doping_at_that_power_factor_per_cm3": {"300 K": 5e+20, "600 K": 8e+20, "900 K": 1e+21}, "seebeck_coefficient_at_that_power_factor_microvolt_per_K": {"300 K": 131, "600 K": 164, "900 K": 175}, "gap_of_these_bands_eV": 1.94}, "ground_state": {"method": "r²SCAN", "program": "our DFT code", "energy_above_hull_meV_per_atom": 0, "magnetic_order_without_4f_moments": "none"}, "notes_on_the_results": {"notes": ["The bands have a gap of 1.94 eV, against a gap of 2.06 eV without spin–orbit coupling. The 4f electrons of Pr are held in the core. That leaves out their moments, which would scatter the carriers, and their levels, which may lie in the gap and trap them.", "Within 0.3 eV of their top, the valence bands have maxima at Γ (one valley) and at a point near k = (0.33, 0, 0) (4 valleys, 0.07 eV lower). Here k is in the reciprocal axes of the conventional cell. Valleys with a barrier of under 15 meV between them count as one.", "The remaining notes are on the crystal's structure and ground state.", "The ground state's band edges weren't searched for again with spin–orbit coupling, so its gap with that may be too wide."]}, "run_times": {"this_property": ["VASP, r²SCAN single point, 2 runs (5 atoms): 32 s (75 k-points, light settings) and 44 s (200 k-points) on 4 vCPUs.", "VASP, r²SCAN single point with band energies (5 atoms, 100 k-points, bands at 93 k-points): 2.0 min on 4 vCPUs (AMD EPYC).", "VASP, r²SCAN+SOC single point with band energies, 3 runs (5 atoms, 100 k-points): from 9.8 min (bands at 48 k-points) to 31 min (bands at 185 k-points) on 4 vCPUs (AMD EPYC), summing to 70 min.", "BoltzTraP2, band interpolation and Boltzmann transport (5 atoms, 5 bands, 365 irreducible k-points): 6 s on 4 vCPUs (AMD EPYC).", "BoltzTraP2, band interpolation and search for valleys (5 atoms, 5 bands, 365 irreducible k-points): 4 s on 4 vCPUs (AMD EPYC).", "Together these used 4.9 vCPU-hours."]}}